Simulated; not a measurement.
{"formula": "ZrS3", "space_group": "Cmcm", "property": "electric field gradients and quadrupole couplings", "method": {"name": "r²SCAN+rVV10", "program": "dft", "known_error": "In our tests on 74 crystals, 83 quadrupole couplings of various elements lay typically 10% from the measured ones, and within 25% four times in five, though small ones can be far off."}, "notes": ["The gradients are for atoms at rest. Vzz is the tensor's principal value of largest size. A coupling is the size of eQVzz/h, for the isotope's tabulated quadrupole moment Q (Stone, IAEA, INDC(NDS)-0833, 2021). A site's number counts its element's sites in the structure's order.", "The remaining notes are on the crystal's structure and ground state.", "The gap in r²SCAN+rVV10 is typically 20 to 30% too narrow, by our tests."], "caution": "The crystal's structure or ground state is in some doubt; see the notes after the results.", "values": {"sites": {"Zr": {"Vzz_1e21_V_per_m2": 1.11, "asymmetry": 0.11, "isotope": "91Zr", "quadrupole_coupling_size_MHz": 4.7, "highest_NQR_line_MHz": 1.41}, "S1": {"Vzz_1e21_V_per_m2": -1.6, "asymmetry": 0.74, "Vzz_axis": "along c", "isotope": "33S", "quadrupole_coupling_size_MHz": 2.68, "highest_NQR_line_MHz": 1.46}, "S2": {"Vzz_1e21_V_per_m2": 22.5, "asymmetry": 0.11, "Vzz_axis": "towards a neighbouring S", "isotope": "33S", "quadrupole_coupling_size_MHz": 37.8, "highest_NQR_line_MHz": 19.0}}}, "structure": {"cell": {"a": 5.144, "b": 18.237, "c": 3.637}, "sites": [["Zr", "4c", 0, 0.1742, 0.25], ["S", "4c", 0, 0.7233, 0.25], ["S", "8g", 0.2015, 0.9118, 0.25]], "relaxed_in": "r²SCAN+rVV10", "starting_structure": "a calculated one from the Alexandria database"}, "ground_state": {"method": "r²SCAN+rVV10", "program": "dft", "energy_above_hull_meV_per_atom": 7, "magnetic_order": "none"}, "notes_on_the_results": {"notes": ["By Löwdin's projections, S1's p orbital along the axis of Vzz holds 1.58 electrons, and the two across it 1.56 each on average; S2's p orbital along the axis of Vzz holds 1.06 electrons, and the two across it 1.62 each on average. These counts move charge from anions to cations, so they compare only between sites with like neighbours, and to about 0.03 electron. In our tests such counts followed large changes of a gradient, but not always those of about 10%.", "The remaining notes are on the crystal's structure and ground state.", "The crystal lies 7 meV per atom above another structure of this formula, one from the Materials Project in space group P2_1/m."]}, "run_times": {"this_property": ["r²SCAN+rVV10 single point with electric field gradients (8 atoms, 200 k-points): 8 s on 4 vCPUs (AMD EPYC).", "r²SCAN+rVV10 single point (8 atoms, 200 k-points): 13 s on 4 vCPUs (AMD EPYC).", "Together these used 84 vCPU-seconds."]}}